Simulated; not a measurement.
{"formula": "CaRhPtAl5", "space_group": "Imm2", "property": "electric field gradients and quadrupole couplings", "method": {"name": "r²SCAN", "program": "dft", "known_error": "These runs use's own PAW data, which differ from the ground state's."}, "notes": ["The gradients are for atoms at rest. Vzz is the tensor's principal value of largest size. A coupling is the size of eQVzz/h, for the isotope's tabulated quadrupole moment Q (Stone, IAEA, INDC(NDS)-0833, 2021). A site's number counts its element's sites in the structure's order.", "Spin–orbit coupling is left out, which can move the gradients at and beside Pt. In our tests it moved some heavy elements' by next to nothing, and Bi's in Bi₂Se₃ by over half.", "At Ca, Rh, Al1, Al2 and Al3, a coarser mesh of k-points may change the gradient by up to a quarter, or by 0.04 × 10²¹ V/m² where it is small.", "We haven't compared a gradient at Pt with measurement, so the known error doesn't cover it."], "caution": "Some of these results are doubtful; see the notes after them.", "values": {"sites": {"Ca": {"Vzz_1e21_V_per_m2": 3.63, "asymmetry": 0.3, "isotope": "43Ca", "quadrupole_coupling_size_MHz": 3.58, "highest_NQR_line_MHz": 0.76}, "Rh": {"Vzz_1e21_V_per_m2": 4.22, "asymmetry": 0.27}, "Pt": {"Vzz_1e21_V_per_m2": 10.2, "asymmetry": 0.69, "Vzz_axis": "along a"}, "Al1": {"Vzz_1e21_V_per_m2": -5.44, "asymmetry": 0.11, "isotope": "27Al", "quadrupole_coupling_size_MHz": 19.3, "highest_NQR_line_MHz": 5.77}, "Al2": {"Vzz_1e21_V_per_m2": 1.73, "asymmetry": 0.8, "isotope": "27Al", "quadrupole_coupling_size_MHz": 6.14, "highest_NQR_line_MHz": 1.68}, "Al3": {"Vzz_1e21_V_per_m2": -1.81, "asymmetry": 0.47, "isotope": "27Al", "quadrupole_coupling_size_MHz": 6.42, "highest_NQR_line_MHz": 1.85}}}, "structure": {"cell": {"a": 3.937, "b": 7.387, "c": 9.918}, "sites": [["Ca", "2a", 0, 0, 0], ["Rh", "2b", 0, 0.5, 0.2379], ["Pt", "2b", 0, 0.5, 0.7542], ["Al", "2b", 0, 0.5, 0.9989], ["Al", "4d", 0, 0.188, 0.6517], ["Al", "4d", 0, 0.194, 0.3438]], "relaxed_in": "r²SCAN", "starting_structure": "a calculated one from the Open Quantum Materials Database"}, "ground_state": {"method": "r²SCAN", "program": "dft", "energy_above_hull_meV_per_atom": 89, "magnetic_order": "none"}, "notes_on_the_results": {"notes": ["By Löwdin's projections in the DFT code, Pt's d orbitals hold 9.05 electrons, and dxy + dx²−y² − (dxz + dyz)/2 − dz² is −0.02, with z along the axis of Vzz. These counts move charge from anions to cations, so they compare only between sites with like neighbours, and to about 0.03 electron. A positive imbalance makes Vzz more positive, but uneven p orbitals, which aren't counted, often outweigh it.", "The gradient at Pt is what is left of large parts that cancel.", "Where the asymmetry is near 1, Vzz's sign and axis say little."]}, "run_times": {"this_property": ["r²SCAN single point with electric field gradients (8 atoms, 3,600 k-points): 1.9 min on 4 vCPUs (Intel Xeon).", "r²SCAN single point with electric field gradients on a coarser k-mesh as a check (8 atoms, 1,536 k-points): 44 s on 4 vCPUs (Intel Xeon).", "r²SCAN single point (8 atoms, 640 k-points): 22 s on 4 vCPUs (Intel Xeon).", "Together these used 12 vCPU-minutes."]}}